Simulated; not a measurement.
{"formula": "Co4SnSe8", "space_group": "F-43m", "property": "magnetic ground state among collinear orders", "method": {"name": "r²SCAN", "program": "dft", "known_error": "On insulators without a U in our tests, it told rightly whether a magnet has a net moment or is an antiferromagnet in 124 of 135, missed measured ordered moments by 0.4 μB on average, and gave an order to 9 of 22 that really have none. Its competing phases and elements may have used any of our builds. Put on one zero, their energies agreed within 0.13 meV per atom in nine of ten, but about one magnetic run in fifty ended in another state."}, "notes": ["The values leave out spin–orbit coupling.", "With spin–orbit coupling a gap in r²SCAN is usually too narrow, so it needn't be nearer the real one than the gap without."], "values": {"magnetic_order": "none", "kind_of_order_is_decided_in_this_method": true, "net_moment_μB_per_formula_unit": 0.0}, "structure": {"cell": {"a": 10.283}, "sites": [["Co", "16e", 0.3809, 0.3809, 0.3809], ["Sn", "4a", 0, 0, 0], ["Se", "16e", 0.1432, 0.1432, 0.1432], ["Se", "16e", 0.6081, 0.6081, 0.6081]], "relaxed_in": "r²SCAN", "starting_structure": "a calculated one from the Alexandria database"}, "ground_state": {"method": "r²SCAN", "program": "dft", "energy_above_hull_meV_per_atom": 32}, "notes_on_the_results": {"notes": ["No lower state came from starting with parallel or opposed spins.", "At its size, the gap in r²SCAN is typically 20 to 40% too narrow, by our tests, and can be under half the real one."]}}